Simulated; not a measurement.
{"material": "LaPd2Ga2", "space_group": "P4/nmm (129)", "method": "Plane-wave PAW DFT in our DFT code, on a perfect, fully ordered crystal, which may really be disordered, or stable only at another pressure or temperature. The main method, r²SCAN, relaxed it at 0 K within its space group, and searched its primitive cell for a lower electronic or magnetic state. Its Fermi surface is in r²SCAN, PBEsol, LAK (the meta-GGA of Lebeda, Aschebrock and Kümmel), HSE06 and r²SCAN with spin–orbit coupling, all from that structure and any moments, with no further search. Spin–orbit coupling is left out unless it's named. The interpolated bands were cut into sheets at a row of energies, for a thermal mean at 295 K, and Chambers's formula was summed over the electrons' semiclassical orbits on them, without magnetic breakdown. Except in any section on phonons, the scattering isn't calculated. Every state is assumed to have either the same mean free path λ or the same relaxation time, whose size then cancels from the weak-field Hall coefficient. In PBEsol and r²SCAN with spin–orbit coupling the sheets are the program's coarser ones, since the run with the usual ones failed. The Hall tensors for assumed scattering in PBEsol and r²SCAN with spin–orbit coupling, at 295 K, and any bands' parts of them, come instead from further runs, in which our own code summed the weak-field limit of Chambers's formula over the sheets' triangles, with no orbits. Those sheets were cut at the usual accuracy.", "definitions": "The Hall tensor R is that of E = (R B) × J, and is negative for electrons. Its mean is a third of its trace. The Hall density is 1/|eR|, from that mean, and counts the carriers only for a single round pocket. ρλ is the resistivity times an equal path, and its mean is that of the mean conductivity. The Hall mobility is the size of the mean R over the mean resistivity, so in an anisotropic metal it mixes directions. It's left out where the anisotropy is extreme, or puts it above the mobility for every choice of axes. The ballistic conductance is per area of the named plane. x lies along a, y in the plane of a and b, and z at right angles to both.", "tests": "Our tests, as shares of a Hall tensor's largest component (or of 0.5e-10 m³/C, if that is more), for assumed scattering: in the main method, finer meshes and sheets moved about 4,000 metals' tensors at 0 K by a median 0.3%, about one in 100 by over 10%, and the worst by 56%. Our own sum over the triangles stands in for the orbits where the usual sheets failed, where ρλ differs over tenfold between directions, or where the tensors at 0 and 295 K lie very far apart. In PBEsol, VASP with BoltzTraP2 repeated 131 cells of up to 8 atoms within a median 2.5% for equal paths and 5% for equal times, though a tenth were over about 20% off, and the worst 73%. The finer settings moved the mean transverse magnetoresistance at 100 T nm by a median 0.3% of itself and up to 20%, where it's over 0.001%. HSE06's k-mesh is twice as coarse as the others', and neither it nor the phonons' meshes were tested.", "lab_check": "Our Hall coefficients missed their lab check, which was fixed beforehand for equal paths. In 15 nonmagnetic compounds at room temperature, two of them silicides and none an aluminide, the main method's differed from the measured ones by a median 59%, with one sign wrong, and 5 of 14 elements' signs were wrong too. For equal times the compounds' differed by 57%, with no sign wrong. With the phonons' own scattering they differed by 39%, with no sign wrong, in the 14 that gave a value. Most of the measurements are of films or were read off figures, and three doubtful ones were left out. Other studies of three of our worst misses, which we looked for only afterwards, differ from those used by up to tenfold and lie nearer to ours, so these figures may overstate our errors up to twofold.", "series": ["Crystals in P4/nmm with 2 La, 2+2 Pd and 2+2 X in the primitive cell: Hall coefficients"], "doubts": ["Some of these results are doubtful; see the notes after them."], "with_the_phonons'_scattering": "Its phonons weren't calculated, so its stability is unchecked too.", "Hall_coefficient_at_295_K_for_assumed_scattering_1e-10_m3_C": {"r²SCAN": {"equal_mean_free_paths": {"field along a": -1.18, "field along c": 0.49, "mean": -0.625}, "equal_relaxation_times": {"field along a": -0.087, "field along c": 0.95, "mean": 0.259}}, "PBEsol": {"equal_mean_free_paths": {"field along a": -1.94, "field along c": 0.619, "mean": -1.08}, "equal_relaxation_times": {"field along a": -0.423, "field along c": 1.08, "mean": 0.08}}, "LAK": {"equal_mean_free_paths": {"field along a": -0.7, "field along c": 0.639, "mean": -0.254}, "equal_relaxation_times": {"field along a": 0.497, "field along c": 1.11, "mean": 0.703}}, "HSE06": {"equal_mean_free_paths": {"field along a": -0.501, "field along c": 0.668, "mean": -0.112}, "equal_relaxation_times": {"field along a": 0.551, "field along c": 1.41, "mean": 0.836}}, "r²SCAN with spin–orbit coupling": {"equal_mean_free_paths": {"field along a": -1.24, "field along c": 0.517, "mean": -0.656}, "equal_relaxation_times": {"field along a": -0.093, "field along c": 1.13, "mean": 0.316}}}, "its_mean_for_equal_paths": {"sign": "All 5 methods with a value have it negative, though they share that assumption.", "range_across_methods_1e-10_m3_C": 0.968, "as_percent_of_their_mean_size": 180.0, "equal_times_give_the_opposite_sign_in": ["r²SCAN", "PBEsol", "LAK", "HSE06", "r²SCAN with spin–orbit coupling"]}, "by_band_in_r²SCAN_for_equal_paths": {"about": "The bands near the Fermi level, upwards in energy, but for those with next to no part. Two that a screw axis sticks together on a face of the zone count as one.", "bands": [{"percent_of_the_conductivity": 20.1, "part_of_the_mean_Hall_coefficient_1e-10_m3_C": 4.2}, {"percent_of_the_conductivity": 49.0, "part_of_the_mean_Hall_coefficient_1e-10_m3_C": -3.63}, {"percent_of_the_conductivity": 19.8, "part_of_the_mean_Hall_coefficient_1e-10_m3_C": -0.46}, {"percent_of_the_conductivity": 11.1, "part_of_the_mean_Hall_coefficient_1e-10_m3_C": -0.737}]}, "magnetoresistance": {"about": "The rise of the resistivity in a field, in % and to no finer than 0.001, for equal paths. It depends only on the field times the path. A mean is over fields and currents along x, y and z. These values have no lab check.", "transverse_mean": {"r²SCAN": {"100 T nm": 3.3, "1000 T nm": 77.0}, "PBEsol": {"100 T nm": 3.2, "1000 T nm": 74.0}, "LAK": {"100 T nm": 3.2, "1000 T nm": 75.0}, "HSE06": {"100 T nm": 3.1, "1000 T nm": 74.0}, "r²SCAN with spin–orbit coupling": {"100 T nm": 3.4, "1000 T nm": 78.0}}, "longitudinal_mean": {"r²SCAN": {"100 T nm": 1.4, "1000 T nm": 21.0}, "PBEsol": {"100 T nm": 1.4, "1000 T nm": 23.0}, "LAK": {"100 T nm": 1.5, "1000 T nm": 23.0}, "HSE06": {"100 T nm": 1.5, "1000 T nm": 24.0}, "r²SCAN with spin–orbit coupling": {"100 T nm": 1.2, "1000 T nm": 20.0}}, "in_r²SCAN_at_100_T_nm": {"field along x": {"current along x": 0.82, "current along y": 1.8, "current along z": 5.8}, "field along y": {"current along x": 1.8, "current along y": 0.82, "current along z": 5.8}, "field along z": {"current along x": 2.4, "current along y": 2.4, "current along z": 2.5}}}, "Fermi_surface": {"r²SCAN": {"rho_lambda_1e-16_ohm_m2": {"along a": 9.88, "along c": 32.6, "mean": 12.9}, "mean_speed_1e5_m_s": 5.15, "ballistic_conductance_1e15_S_m2": {"(001)": 0.291, "(100)": 0.698, "(110)": 0.665, "(101)": 0.657, "(111)": 0.643}}, "PBEsol": {"rho_lambda_1e-16_ohm_m2": {"along a": 9.9, "along c": 31.4, "mean": 12.8}, "mean_speed_1e5_m_s": 4.79, "ballistic_conductance_1e15_S_m2": {"(001)": 0.298, "(100)": 0.696, "(110)": 0.667, "(101)": 0.656, "(111)": 0.645}}, "LAK": {"rho_lambda_1e-16_ohm_m2": {"along a": 9.64, "along c": 36.4, "mean": 12.8}, "mean_speed_1e5_m_s": 5.24, "ballistic_conductance_1e15_S_m2": {"(001)": 0.276, "(100)": 0.712, "(110)": 0.679, "(101)": 0.666, "(111)": 0.654}}, "HSE06": {"rho_lambda_1e-16_ohm_m2": {"along a": 9.67, "along c": 35.8, "mean": 12.8}, "mean_speed_1e5_m_s": 5.95, "ballistic_conductance_1e15_S_m2": {"(001)": 0.278, "(100)": 0.711, "(110)": 0.676, "(101)": 0.665, "(111)": 0.651}}, "r²SCAN with spin–orbit coupling": {"rho_lambda_1e-16_ohm_m2": {"along a": 10.0, "along c": 34.2, "mean": 13.1}, "mean_speed_1e5_m_s": 5.0, "ballistic_conductance_1e15_S_m2": {"(001)": 0.282, "(100)": 0.684, "(110)": 0.659, "(101)": 0.643, "(111)": 0.636}}}, "at_0_K": {"Hall_coefficient_1e-10_m3_C": {"r²SCAN": {"equal_mean_free_paths": {"field along a": -0.245, "field along c": 0.207, "mean": -0.094}, "equal_relaxation_times": {"field along a": -0.091, "field along c": 0.95, "mean": 0.256}}}, "largest_change_of_a_component_with_finer_meshes_and_sheets_in_r²SCAN": {"equal_mean_free_paths": {"1e-10_m3_C": 0.0, "percent_of_the_largest_component": 0.2}, "equal_relaxation_times": {"1e-10_m3_C": 0.001, "percent_of_the_largest_component": 0.1}}}, "copper_calculated_likewise": {"Hall_coefficient_at_295_K_1e-10_m3_C": {"with_the_phonons'_scattering": {"r²SCAN": -0.399, "PBEsol": -0.389, "RPBE": -0.477}, "equal_mean_free_paths": {"r²SCAN": -0.357, "PBEsol": -0.358, "LAK": -0.35, "HSE06": -0.375}, "equal_relaxation_times": {"r²SCAN": -0.452, "PBEsol": -0.453, "LAK": -0.444, "HSE06": -0.472}}, "transverse_magnetoresistance_at_100_T_nm_percent": {"r²SCAN": 0.027, "PBEsol": 0.027, "LAK": 0.027, "HSE06": 0.028}}, "structure_in_r²SCAN": {"conventional_cell": {"lengths_A": [4.4298, 4.4298, 9.9947], "angles_deg": [90.0, 90.0, 90.0]}, "primitive_vectors_A": [[4.4298, 0.0, 0.0], [0.0, 4.4298, 0.0], [0.0, 0.0, 9.9947]], "fractional_sites": [["La", 0.5, 0.0, 0.25], ["La", 0.0, 0.5, 0.75], ["Pd", 0.0, 0.0, 0.0], ["Pd", 0.5, 0.5, 0.0], ["Pd", 0.5, 0.0, 0.628], ["Pd", 0.0, 0.5, 0.372], ["Ga", 0.0, 0.0, 0.5], ["Ga", 0.5, 0.5, 0.5], ["Ga", 0.5, 0.0, 0.8778], ["Ga", 0.0, 0.5, 0.1222]]}, "notes_on_the_results": {"doubts": ["In r²SCAN the search couldn't confirm that it has no lower, magnetic state.", "In HSE06 the program warned of a possible lower state, with a gap or unpaired spins, though true metals can get that warning too. None was searched for.", "The mean Hall coefficient's sign depends on the scattering: r²SCAN's for equal paths is the opposite of that for equal times, and so may be wrong.", "In r²SCAN its bands' parts of the mean Hall coefficient for equal paths nearly cancel, so unequal scattering could change even its sign.", "In r²SCAN its ρλ differs 3.3-fold between directions, so a polycrystal's Hall coefficient can lie far from this mean."]}, "run_times": ["r²SCAN relaxation of the crystal, with a search for lower electronic states, in our DFT code (10 atoms): 240 s on 32 vCPUs (Intel Xeon).", "r²SCAN Fermi sheets at 295 K, with their orbits in a magnetic field, in our DFT code (10 atoms): 412 s on 16 vCPUs (Intel Xeon).", "r²SCAN Fermi sheets at 0 K, with their orbits in a magnetic field, in our DFT code, 2 runs (10 atoms): 55 to 61 s each on 16 vCPUs (AMD EPYC, Intel Xeon).", "PBEsol Fermi sheets at 295 K, with their orbits in a magnetic field, in our DFT code, in which at least one calculation stopped for want of memory: 40 s on 16 vCPUs (AMD EPYC).", "PBEsol Fermi sheets at 295 K, with their orbits in a magnetic field, in our DFT code (10 atoms): 108 s on 16 vCPUs (Intel Xeon).", "LAK Fermi sheets at 295 K, with their orbits in a magnetic field, in our DFT code (10 atoms): 119 s on 16 vCPUs (AMD EPYC 9R45).", "HSE06 Fermi sheets at 295 K, with their orbits in a magnetic field, in our DFT code (10 atoms): 223 s on 16 vCPUs (AMD EPYC).", "r²SCAN with spin–orbit coupling Fermi sheets at 295 K, with their orbits in a magnetic field, in our DFT code, in which at least one calculation stopped for want of memory: 383 s on 16 vCPUs (Intel Xeon).", "r²SCAN with spin–orbit coupling Fermi sheets at 295 K, with their orbits in a magnetic field, in our DFT code (10 atoms): 82 s on 16 vCPUs (AMD EPYC).", "PBEsol Fermi sheets at 295 K, for the sum over their triangles, in our DFT code (10 atoms): 651 s on 16 vCPUs (Intel Xeon).", "r²SCAN with spin–orbit coupling Fermi sheets at 295 K, for the sum over their triangles, in our DFT code (10 atoms): 904 s on 16 vCPUs (Intel Xeon)."]}